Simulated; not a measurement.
{"material": "amorphous Ge₁₈Si₁₂Te₇₀", "nominal_atomic_percent": {"Ge": 18.0, "Si": 12.0, "Te": 70.0}, "how_its_cells_were_made": "A learned potential (a NEP) cooled 6 melts of about 100 atoms (starting temperature 1200 K) at 0.7 K/ps, under 0.3 GPa, and another, PET-MAD, annealed them. VASP, in r²SCAN+rVV10 without spin, then relaxed each glass's atoms and volume at 0 K. The melts were cooled under a load, which was chosen to bring six trial glasses near their measured densities. So fast a quench leaves more disorder than a real glass has, and the composition may really crystallise or unmix.", "cell": "Number 5 of 6. One cell's values scatter about the glass's.", "atoms_in_the_cell": {"Ge": 18, "Si": 12, "Te": 70}, "structure": {"method": "A learned potential's quench, last relaxed in r²SCAN+rVV10 by our DFT code.", "cubic_cell_side_angstrom": 15.107, "positions_angstrom": {"Ge": [[1.25, 8.36, 10.26], [0.18, 0.41, 7.83], [7.91, 12.73, 14.66], [1.21, 11.97, 8.96], [11.1, 11.66, 8.52], [6.01, 10.73, 7.61], [9.42, 5.15, 0.96], [2.07, 8.01, 3.85], [0.8, 12.09, 1.65], [10.74, 14.33, 3.68], [1.16, 13.02, 5.33], [13.61, 12.03, 11.4], [10.38, 14.17, 11.94], [8.98, 12.6, 5.6], [10.05, 3.05, 4.41], [4.95, 9.87, 11.89], [6.43, 2.62, 5.84], [2.52, 4.05, 4.92]], "Si": [[7.55, 8.54, 0.96], [10.42, 2.65, 10.57], [6.53, 3.38, 9.59], [6.56, 9.82, 4.57], [6.87, 7.32, 14.14], [12.09, 4.01, 13.69], [13.62, 7.54, 12.96], [4.45, 0.03, 12.83], [4.43, 6.25, 11.54], [0.05, 8.34, 0.7], [14.82, 3.63, 6.7], [6.13, 3.35, 3.54]], "Te": [[5.13, 3.85, 11.67], [12.0, 1.53, 3.63], [11.53, 12.89, 1.63], [12.62, 3.82, 9.91], [10.15, 0.38, 9.49], [13.87, 11.23, 3.08], [13.41, 14.69, 12.14], [7.91, 8.9, 12.39], [8.18, 12.15, 8.05], [12.87, 2.2, 7.55], [7.63, 13.57, 12.2], [0.48, 6.46, 14.14], [9.31, 7.36, 2.32], [5.01, 11.64, 5.36], [0.83, 0.29, 11.12], [14.8, 7.16, 2.9], [10.84, 11.52, 11.25], [5.64, 5.74, 2.94], [1.67, 12.55, 11.5], [11.49, 13.27, 5.93], [8.99, 10.36, 4.24], [5.15, 0.41, 5.6], [5.69, 12.96, 0.88], [8.82, 4.46, 9.81], [10.42, 7.32, 8.32], [8.39, 2.94, 2.31], [2.58, 13.28, 3.14], [4.12, 0.27, 10.3], [13.76, 8.39, 10.55], [6.01, 7.77, 10.29], [2.23, 5.94, 10.34], [6.26, 8.27, 6.61], [14.99, 13.4, 14.65], [9.05, 10.29, 14.83], [4.59, 1.52, 2.77], [10.33, 2.29, 13.08], [5.54, 9.24, 2.32], [2.08, 9.67, 12.29], [11.53, 6.11, 12.42], [15.01, 2.76, 0.63], [11.27, 5.31, 4.72], [0.14, 10.57, 5.4], [5.41, 4.35, 7.54], [15.07, 3.61, 4.21], [1.95, 9.61, 8.07], [2.05, 9.88, 0.88], [2.6, 13.65, 7.47], [4.35, 7.09, 13.96], [13.72, 0.28, 1.04], [14.54, 14.9, 5.21], [8.9, 2.16, 6.52], [9.75, 14.46, 0.21], [8.11, 14.41, 3.85], [13.79, 12.68, 8.72], [4.71, 2.86, 0.09], [2.65, 1.44, 13.89], [2.85, 5.73, 2.47], [11.94, 9.39, 7.37], [13.09, 9.31, 14.71], [4.99, 11.6, 9.82], [9.13, 6.59, 6.03], [6.58, 0.98, 13.74], [1.83, 2.69, 7.62], [14.37, 3.19, 13.05], [7.88, 5.01, 13.96], [6.75, 0.85, 9.5], [11.99, 4.42, 1.05], [14.56, 6.1, 7.32], [4.16, 12.69, 13.71], [1.99, 6.51, 6.28]]}}, "density": {"method": "The volume that VASP's r²SCAN+rVV10 gave after the learned potential's quench.", "known_error": "It was about 4% under the measured density in 32 chalcogenide glasses and films.", "g_per_cm3": 5.09}, "thermal_conductivity": {"method": "Calculated by the harmonic theory of Allen and Feldman, in r²SCAN+rVV10 without spin, by our plane-wave PAW DFT code. That relaxed the cell's atoms again at its volume, to 0.003 eV/Å, and found its force constants by perturbation theory, at 300 eV and Γ. They were interpolated to 4×4×4 wavevectors, with the long-ranged forces of the Born charges. A mode's diffusivity sums its couplings to the others by the heat flux, and we gave that sum's delta function a Gaussian's standard deviation of 0.3 meV, which is four spacings of the lower half of the modes. The modes have Bose–Einstein statistics, and the structure is frozen at every temperature. Anharmonicity, the long free paths of sound waves, any electrons' heat and a film's interfaces are left out.", "known_error": "It usually reads low, and it failed its check on changes. For about 35 chalcogenide glasses and films at room temperature, it gave a median of about 0.75 of the measured value, and 0.6 to 1.15 for eight in ten. Most bulk selenides read about 0.7, as did Ge₂Sb₂Te₅, the best-measured film, while one laboratory's films and two Te-rich glasses mostly read high. It followed the changes among bulk Ge–Ga–Se glasses, but among like tellurides it did worse than assuming none. Other temperatures are unchecked, and many such glasses soften or crystallise below 600 K.", "at_300_k_w_per_m_k": 0.126, "along_x_y_and_z_at_300_k_w_per_m_k": [0.116, 0.131, 0.13], "by_temperature_w_per_m_k": {"100 K": 0.118, "150 K": 0.123, "200 K": 0.125, "250 K": 0.126, "300 K": 0.126, "400 K": 0.127, "500 K": 0.127, "600 K": 0.127}}, "dielectric_response": {"method": "Perturbation theory in r²SCAN+rVV10 by our DFT code, on one shifted k-point, with the ions' part from the harmonic modes at Γ. One soft mode can dominate that part in a cell.", "known_error": "These weren't checked against measurements, and defect levels in a quenched cell's gap can inflate them. In 99 chalcogenide cells the electronic constant was a median 6% above that of a method in VASP, and the static one 9%. In this cell, the program warned that the k-points may be too few for this response.", "electronic_dielectric_constant": 13.6, "static_dielectric_constant": 25.4, "mean_born_charges_e": {"Ge": 2.27, "Si": 1.97, "Te": -0.92}}, "run_times": ["r²SCAN+rVV10 relaxation, perturbation theory with a field and Allen–Feldman sums in our DFT code (100 atoms): 2,716 s on 16 vCPUs (AMD EPYC)."]}